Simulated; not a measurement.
{"material": "amorphous Si₀.₉Mg₀.₁O₁.₉ on SiGe₃", "family": "amorphous insulators on silicon, germanium and other cubic channels", "design": {"channel": "SiGe3", "host": "Si", "guest": "Mg", "share": 0.1, "nitrogen": 0}, "what": "one cell of amorphous Si₀.₉Mg₀.₁O₁.₉", "formula": "Mg4O76Si36", "method": "Quenched from the melt with the learned potential PET-MAD, which also gave the vibrations, and relaxed with its cell in r²SCAN (our DFT code). The gap with vibrations is from one snapshot, so its difference from the gap at rest is noisy. A gap is at Γ. It passes over one filled level for every 20 anions, and up to as many empty ones that are spread over fewer than ten atoms. The optical permittivity is from r²SCAN in VASP.", "check_against_measurements": {"summary": "This method failed its check, against internal photoemission from one group on 12 channels and photoemission from seven groups on silicon. Between channels, a change in the insulator's conduction edge over the channel's valence edge was 0.68 eV off (root mean square), where 0.5 was allowed and predicting no change gives 0.70. A change of insulator was 0.69 eV off for electrons, against 0.64, and 0.87 for holes, against 0.92. Without silica, both were about twice as far off as predicting no change. Against internal photoemission, the conduction edges of insulators other than silica lay 0.5 eV too low on silicon, on average, and 0.5 eV too high on germanium. Barriers for holes were 0.7 eV too high on average, and Al₂O₃'s and HfO₂'s on silicon 0.9 to 2.3 eV too high. Nine of the alloy channels weren't compared, SiGe among them. The channel's gap, which the barrier for electrons subtracts, is unchecked, as are the density, the permittivity and the bonds.", "properties": {}}, "caveats": ["By our own rule, a cell is partly crystallised if its cations' strongest Bragg peak is over half a perfect crystal's. Glassy ones have 0.15 to 0.4 of it, and some lie between.", "The hybrid's gaps of these glasses can miss those of real films by about 2 eV either way. Silica's is 9.9 eV against a measured 8.9 (Afanas'ev and Stesmans, 2000)."], "quench_ps": 13.8, "partly_crystallised": false, "density_g_cm3": 2.327, "optical_permittivity_zz": 2.233, "gap_ev": {"r2scan": 4.642, "hse06": 5.74, "dielectric_dependent_pbe0": 8.521, "dielectric_dependent_pbe0_with_vibrations": 8.365}, "cations": {"Mg": {"anions_around": 4.5, "median_bond_angstrom": 2.014}, "Si": {"anions_around": 4.0, "median_bond_angstrom": 1.621}}, "largest_force_left_ev_angstrom": 0.02, "structure_from_learned_potential": {"lattice_angstrom": [[11.868, 0.0, 0.0], [0.0, 11.868, 0.0], [0.0, 0.0, 11.868]], "sites_fractional": [["O", 0.7515, 0.0877, 0.9442], ["O", 0.5826, 0.9553, 0.8708], ["O", 0.4106, 0.4978, 0.3759], ["O", 0.1986, 0.4668, 0.3296], ["O", 0.5278, 0.0087, 0.526], ["O", 0.5961, 0.1078, 0.7157], ["O", 0.284, 0.5946, 0.6143], ["Si", 0.9272, 0.6132, 0.4765], ["O", 0.6916, 0.1262, 0.2155], ["O", 0.1347, 0.9077, 0.4645], ["O", 0.7037, 0.4182, 0.7053], ["O", 0.515, 0.7169, 0.4906], ["O", 0.5521, 0.374, 0.5355], ["O", 0.3117, 0.5994, 0.198], ["Si", 0.2474, 0.5609, 0.7365], ["O", 0.2116, 0.6602, 0.8251], ["Si", 0.274, 0.7337, 0.9224], ["Si", 0.2162, 0.9698, 0.5559], ["O", 0.84, 0.6028, 0.3676], ["O", 0.3115, 0.2873, 0.8373], ["O", 0.8317, 0.9722, 0.177], ["Si", 0.5705, 0.267, 0.4528], ["Si", 0.4319, 0.0517, 0.4342], ["Si", 0.8913, 0.8306, 0.8724], ["Si", 0.5527, 0.6986, 0.6189], ["O", 0.7738, 0.3058, 0.1567], ["Si", 0.3237, 0.488, 0.2772], ["O", 0.1078, 0.2135, 0.4626], ["O", 0.3685, 0.6799, 0.0029], ["Si", 0.9176, 0.8689, 0.2158], ["Si", 0.0578, 0.371, 0.7579], ["Si", 0.0466, 0.8255, 0.0044], ["O", 0.9392, 0.9148, 0.5702], ["O", 0.6357, 0.9586, 0.0829], ["O", 0.4841, 0.7454, 0.1942], ["O", 0.1907, 0.2224, 0.2567], ["Mg", 0.5166, 0.8278, 0.3295], ["O", 0.7955, 0.2593, 0.8126], ["O", 0.799, 0.5753, 0.8059], ["O", 0.7915, 0.4278, 0.9489], ["Si", 0.8675, 0.021, 0.6146], ["O", 0.9315, 0.134, 0.5725], ["Si", 0.8, 0.6649, 0.7023], ["O", 0.1422, 0.47, 0.7344], ["O", 0.174, 0.3742, 0.0851], ["Mg", 0.8709, 0.1447, 0.18], ["O", 0.0182, 0.5126, 0.4614], ["O", 0.8271, 0.5308, 0.1371], ["O", 0.9303, 0.415, 0.7635], ["Si", 0.835, 0.1352, 0.8457], ["Si", 0.2047, 0.2446, 0.1249], ["Si", 0.8854, 0.6108, 0.2382], ["Mg", 0.8957, 0.583, 0.9373], ["O", 0.6609, 0.9067, 0.306], ["O", 0.9597, 0.1368, 0.9023], ["O", 0.0158, 0.3508, 0.3132], ["O", 0.5333, 0.5593, 0.6398], ["Si", 0.5757, 0.4289, 0.6581], ["O", 0.9821, 0.1377, 0.2877], ["O", 0.0744, 0.2626, 0.6802], ["Si", 0.0645, 0.1673, 0.5822], ["Si", 0.6288, 0.0746, 0.5847], ["O", 0.8693, 0.7408, 0.1989], ["O", 0.56, 0.3065, 0.13], ["O", 0.363, 0.3847, 0.1888], ["O", 0.1357, 0.059, 0.6247], ["Si", 0.691, 0.983, 0.2054], ["Si", 0.0072, 0.8625, 0.4637], ["O", 0.197, 0.1151, 0.8805], ["O", 0.4376, 0.1181, 0.8903], ["O", 0.7746, 0.8697, 0.9271], ["O", 0.418, 0.9834, 0.723], ["O", 0.465, 0.7658, 0.7003], ["Si", 0.7987, 0.4019, 0.8035], ["O", 0.5028, 0.3632, 0.7524], ["Si", 0.367, 0.8576, 0.7251], ["O", 0.8588, 0.6081, 0.5931], ["Si", 0.0717, 0.2255, 0.3305], ["O", 0.5049, 0.536, 0.1122], ["O", 0.4631, 0.189, 0.4194], ["Si", 0.6843, 0.9672, 0.9576], ["O", 0.3111, 0.1988, 0.0514], ["O", 0.9419, 0.7355, 0.9668], ["O", 0.8755, 0.7707, 0.7529], ["O", 0.0971, 0.1741, 0.0655], ["O", 0.4489, 0.3837, 0.9692], ["Si", 0.0659, 0.4745, 0.3378], ["O", 0.3249, 0.8398, 0.8533], ["O", 0.9554, 0.3513, 0.0729], ["Si", 0.3183, 0.176, 0.9154], ["O", 0.3108, 0.0469, 0.4993], ["Si", 0.0663, 0.4048, 0.0107], ["O", 0.6808, 0.7188, 0.6637], ["O", 0.7411, 0.9991, 0.5736], ["O", 0.8513, 0.037, 0.7512], ["O", 0.0415, 0.5242, 0.9645], ["O", 0.021, 0.8786, 0.1265], ["Si", 0.4212, 0.6496, 0.1295], ["Si", 0.6532, 0.2602, 0.2137], ["Si", 0.4674, 0.4055, 0.1017], ["Si", 0.0844, 0.1719, 0.9306], ["O", 0.9994, 0.7279, 0.4735], ["Mg", 0.4009, 0.5845, 0.5049], ["O", 0.9513, 0.8932, 0.3432], ["O", 0.6602, 0.1901, 0.5209], ["O", 0.6344, 0.3079, 0.3378], ["O", 0.1716, 0.7818, 0.0016], ["O", 0.0144, 0.5644, 0.2444], ["O", 0.0031, 0.9081, 0.8993], ["Si", 0.5088, 0.0444, 0.7998], ["Si", 0.4044, 0.3876, 0.8425], ["O", 0.4337, 0.9711, 0.3302], ["O", 0.0817, 0.315, 0.893], ["Si", 0.8304, 0.4045, 0.0798], ["O", 0.2652, 0.8681, 0.6343], ["O", 0.3475, 0.5033, 0.8102]]}, "structure_after_r2scan": {"lattice_angstrom": [[12.047, 0.217, 0.012], [0.217, 11.915, -0.1], [0.012, -0.1, 11.558]], "sites_fractional": [["O", 0.8012, 0.0829, 0.9752], ["O", 0.6291, 0.9928, 0.863], ["O", 0.3999, 0.4867, 0.4006], ["O", 0.1951, 0.4558, 0.3359], ["O", 0.5256, 0.0056, 0.5173], ["O", 0.5872, 0.1232, 0.6965], ["O", 0.2595, 0.6152, 0.6079], ["Si", 0.9284, 0.6141, 0.4812], ["O", 0.688, 0.1308, 0.2138], ["O", 0.1436, 0.8964, 0.4774], ["O", 0.7138, 0.4149, 0.7076], ["O", 0.5049, 0.7217, 0.4895], ["O", 0.554, 0.3624, 0.549], ["O", 0.3123, 0.5956, 0.2193], ["Si", 0.233, 0.5687, 0.7303], ["O", 0.2117, 0.6606, 0.8351], ["Si", 0.2769, 0.7319, 0.9329], ["Si", 0.2167, 0.971, 0.5677], ["O", 0.8434, 0.6091, 0.3685], ["O", 0.3276, 0.2861, 0.8228], ["O", 0.8245, 0.9659, 0.1919], ["Si", 0.5592, 0.2666, 0.449], ["Si", 0.4218, 0.0561, 0.4361], ["Si", 0.9007, 0.8324, 0.8637], ["Si", 0.5546, 0.6983, 0.6161], ["O", 0.7631, 0.3118, 0.1545], ["Si", 0.3205, 0.48, 0.2935], ["O", 0.087, 0.1878, 0.4522], ["O", 0.3639, 0.6674, 0.0151], ["Si", 0.9196, 0.8665, 0.2163], ["Si", 0.0548, 0.3776, 0.7522], ["Si", 0.051, 0.8277, 0.9987], ["O", 0.9441, 0.9197, 0.5672], ["O", 0.6417, 0.9648, 0.0832], ["O", 0.4755, 0.7431, 0.2063], ["O", 0.183, 0.2059, 0.2515], ["Mg", 0.5076, 0.8373, 0.336], ["O", 0.7952, 0.2407, 0.8194], ["O", 0.7873, 0.613, 0.8166], ["O", 0.7823, 0.4256, 0.9442], ["Si", 0.8641, 0.0179, 0.618], ["O", 0.9221, 0.1366, 0.5933], ["Si", 0.795, 0.6825, 0.702], ["O", 0.1261, 0.4838, 0.7316], ["O", 0.1622, 0.3663, 0.0921], ["Mg", 0.8585, 0.134, 0.1531], ["O", 0.0138, 0.5066, 0.4656], ["O", 0.829, 0.5301, 0.1348], ["O", 0.9241, 0.4075, 0.7698], ["Si", 0.8558, 0.1234, 0.8505], ["Si", 0.2004, 0.2353, 0.1191], ["Si", 0.89, 0.6092, 0.2367], ["Mg", 0.8881, 0.5889, 0.9388], ["O", 0.6466, 0.9168, 0.3149], ["O", 0.9873, 0.1365, 0.8591], ["O", 0.0141, 0.3448, 0.3111], ["O", 0.5497, 0.5606, 0.6369], ["Si", 0.5847, 0.431, 0.6649], ["O", 0.9712, 0.1381, 0.2603], ["O", 0.0758, 0.2744, 0.6641], ["Si", 0.054, 0.1643, 0.583], ["Si", 0.6269, 0.0736, 0.5685], ["O", 0.8788, 0.7381, 0.1938], ["O", 0.5546, 0.3026, 0.1115], ["O", 0.3635, 0.3801, 0.1999], ["O", 0.1278, 0.0594, 0.632], ["Si", 0.6869, 0.9872, 0.2142], ["Si", 0.0176, 0.8561, 0.4677], ["O", 0.2181, 0.1175, 0.8609], ["O", 0.4523, 0.1213, 0.8917], ["O", 0.791, 0.8668, 0.9385], ["O", 0.4486, 0.9659, 0.7377], ["O", 0.4617, 0.7504, 0.707], ["Si", 0.7988, 0.377, 0.8072], ["O", 0.5205, 0.3811, 0.7745], ["Si", 0.3779, 0.8548, 0.7395], ["O", 0.8568, 0.6115, 0.5973], ["Si", 0.06, 0.2141, 0.3177], ["O", 0.5035, 0.5304, 0.1297], ["O", 0.4498, 0.1929, 0.4275], ["Si", 0.7117, 0.9743, 0.9671], ["O", 0.3126, 0.2025, 0.0457], ["O", 0.9589, 0.7341, 0.9518], ["O", 0.8748, 0.7891, 0.7361], ["O", 0.1038, 0.166, 0.0465], ["O", 0.417, 0.4054, 0.9751], ["Si", 0.0642, 0.4654, 0.3401], ["O", 0.3346, 0.8349, 0.8692], ["O", 0.946, 0.3381, 0.0618], ["Si", 0.3313, 0.1794, 0.907], ["O", 0.3076, 0.0491, 0.5124], ["Si", 0.058, 0.3971, 0.0119], ["O", 0.6786, 0.7347, 0.6504], ["O", 0.7413, 0.9994, 0.5709], ["O", 0.8447, 0.0203, 0.7598], ["O", 0.0279, 0.5168, 0.9706], ["O", 0.0128, 0.8856, 0.1193], ["Si", 0.4172, 0.6437, 0.1455], ["Si", 0.6448, 0.2637, 0.2058], ["Si", 0.4597, 0.4055, 0.1062], ["Si", 0.1027, 0.1718, 0.9083], ["O", 0.0044, 0.7231, 0.4805], ["Mg", 0.3845, 0.6059, 0.5064], ["O", 0.9674, 0.8865, 0.3424], ["O", 0.657, 0.1789, 0.4905], ["O", 0.6081, 0.3156, 0.3288], ["O", 0.1765, 0.7892, 0.0115], ["O", 0.0154, 0.5555, 0.2437], ["O", 0.0092, 0.9096, 0.8908], ["Si", 0.5277, 0.0532, 0.7963], ["Si", 0.4023, 0.3957, 0.8384], ["O", 0.4174, 0.9787, 0.326], ["O", 0.0915, 0.3167, 0.8849], ["Si", 0.8256, 0.4028, 0.0771], ["O", 0.2737, 0.8804, 0.6544], ["O", 0.3389, 0.4974, 0.7795]]}, "run_times": ["r²SCAN and HSE06 on the channel's crystal in our DFT code (8 atoms): 227 s on 16 vCPUs (AMD EPYC).", "melt, quench and vibrations of the glass with PET-MAD, 6 runs (116 atoms): 1,085 to 1,237 s each on 4 vCPUs (Intel Xeon).", "r²SCAN relaxation of the glass in our DFT code, 6 runs (116 atoms): 180 to 485 s each on 16 vCPUs (AMD EPYC, Intel Xeon).", "levels of the glass in our DFT code, once with HSE06 and twice with dielectric-dependent PBE0, 6 runs (116 atoms): 208 to 313 s each on 16 vCPUs (AMD EPYC).", "melt and quench of the insulator on the channel with PET-MAD, 10 runs (243 atoms): 544 to 1,040 s each on 16 vCPUs (AMD EPYC, Intel Xeon).", "r²SCAN relaxation of the stack in our DFT code, 10 runs (243 atoms): 198 to 669 s each on 16 vCPUs (AMD EPYC, Intel Xeon)."]}